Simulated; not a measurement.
{"formula": "Np2O2IBr", "space_group": "P4mm", "property": "magnetic ground state among collinear orders", "method": {"name": "r²SCAN+rVV10", "program": "dft", "known_error": "On compounds of Ce, Yb and the actinides in our tests, it told rightly whether a magnet has a net moment or is an antiferromagnet in 29 of 41, and gave moments to 30 of 43 that have no magnetic order."}, "notes": ["The moments are spins alone, and a site's is that within a sphere whose radius is about 0.4 of its atom's shortest bond.", "A label such as Np1 counts that element's sites, in the structure's order.", "The values with spin–orbit coupling rest on a further run, with no atom moved and the spins started along c. All the others leave it out. A small change in an actinide's spin doesn't show that the coupling matters little.", "A partly filled 5f shell has several states in r²SCAN, and a calculation can end in one that is up to 0.1 eV per atom above the lowest, with another gap and another ranking of the magnetic orders.", "The moments on neptunium are the spins alone, without the orbital moment, which opposes the spin and is usually as large or larger. The real moments on neptunium, and their order, may be quite different, or they may vanish.", "r²SCAN puts the filled 5f levels of neptunium too high and the empty ones too low, so the real gap may be much wider than r²SCAN's, as it was by 1.5 to 2 eV in our tests of three dioxides."], "caution": "Some of these results are doubtful; see the notes after them.", "structure": {"cell": {"a": 4.024, "c": 8.408}, "sites": [["Np", "1a", 0, 0, 0], ["Np", "1b", 0.5, 0.5, 0.2895], ["O", "2c", 0.5, 0, 0.1466], ["I", "1a", 0, 0, 0.5064], ["Br", "1b", 0.5, 0.5, 0.8245]], "relaxed_in": "r²SCAN+rVV10", "starting_structure": "a calculated one from the Open Quantum Materials Database"}, "values": {"magnetic_order": "ferromagnetic", "kind_of_order_is_decided_in_this_method": false, "net_moment_μB_per_formula_unit": 8.0, "magnetisation_T": 0.68, "site_moments_μB": {"Np1": 3.36, "Np2": 3.33}, "with_spin_orbit": {"sizes_of_spin_moments_μB": {"Np": 3.21}, "net_spin_moment_μB_per_formula_unit": 7.76}, "without_it_on_the_same_k_points": {"sizes_of_spin_moments_μB": {"Np": 3.34}, "net_spin_moment_μB_per_formula_unit": 8.0}, "list_of_orders_from_another_structure_or_filling": [{"order": "spins opposed in half of the Np1–Np2 pairs at 3.75 Å, half of the Np1–Np1 pairs at 4.01 Å and half of the Np1–Np2 pairs at 6.63 Å", "energy_meV_per_magnetic_atom": -480}, {"order": "spins opposed in half of the Np1–Np2 pairs at 3.75 Å, all of the Np1–Np1 pairs at 4.01 Å and half of the Np1–Np2 pairs at 6.63 Å", "energy_meV_per_magnetic_atom": -329}, {"order": "parallel spins", "energy_meV_per_magnetic_atom": 0}, {"order": "spins opposed in all of the Np1–Np2 pairs at 3.75 Å, none of the Np1–Np1 pairs at 4.01 Å and all of the Np1–Np2 pairs at 6.63 Å", "energy_meV_per_magnetic_atom": 81}]}, "ground_state": {"method": "r²SCAN+rVV10", "program": "dft", "energy_above_hull_meV_per_atom": 0}, "notes_on_the_results": {"notes": ["Opposed spins lay about as low or lower in the rougher runs, and that order may not have been relaxed in the structure by which parallel spins then gained, so the kind of order isn't decided.", "By their coarse meshes of k-points, the list's energies can be several meV off.", "The runs in the list of orders had another structure, spin state or filling of the orbitals than the ground state, so their energies don't measure the coupling of its spins.", "This is the lowest state found from 18 collinear starts. The list's distances and energies, per Np, are from rougher runs with fewer k-points, on one structure close to the final one. With the two compared states relaxed and with the full k-points, the best other state (spins opposed in all of the Np1–Np2 pairs at 3.75 Å, none of Np1–Np1 at 4.01 Å and all of Np1–Np2 at 6.63 Å) lies 3.5 meV per Np higher. The list leaves out further states, from +1.0 up. In the list, the states at 0 and +81 are metals.", "Parallel spins gain 467 meV per Np on leaving the crystal's symmetry, under which the electrons share a degenerate level's orbitals equally. That comes from filling some of those orbitals rather than others, together with the distortion, and mostly from the filling if the atoms hardly move.", "Spin–orbit coupling, which the search of orders leaves out, splits an f shell's levels by itself, so the real crystal may gain nothing by distorting.", "A distortion to a lower symmetry strains the crystal by up to 0.2% and shifts atoms by up to 0.03 Å, which is averaged out in the structure that is given. Before that averaging, Np1 has 4 O (1 at 2.31, 2 at 2.36 and 1 at 2.41 Å); Np2 has 4 O (1 at 2.30, 2 at 2.35 and 1 at 2.39 Å).", "Another order, which lay 1.0 meV per Np above parallel spins in the rougher runs, has no final run on this state's structure. So their lead may be smaller."]}}